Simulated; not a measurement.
{"formula": "Ba2YbReO6", "space_group": "Fm-3m", "property": "plasma frequency and Fermi velocity", "method": {"name": "r²SCAN", "program": "The DFT code and BoltzTraP2 26.3.1", "known_error": "In our tests on 28 metals, its plasma frequencies missed the measured ones by 13% in the median and were mostly too high, most of all in the magnets Fe and FeSn, at 1.7 and 2.6 times the measured."}, "notes": ["BoltzTraP2 interpolated the bands from 189 irreducible k-points. The sums over the Fermi surface are at 300 K, without spin–orbit coupling, averaged over magnetic domains. The plasma frequency is Drude's, unscreened. All electrons are taken to have one mean free path λ, which isn't calculated. Correlations that make electrons heavier are left out.", "These are the figures of the magnetic order that is given, and can change much with that order.", "The remaining notes are on the crystal's structure and ground state.", "r²SCAN binds trivalent Yb too weakly, by about 0.6 eV for each Yb atom beyond its usual error, and divalent YbCl₂ by 0.4, in our tests against measurement. It also puts Yb's filled 4f levels too high, which narrows the gap of a compound of divalent Yb or closes it.", "r²SCAN can give a metal moments that are too large, or that the real one lacks, and can choose the wrong order."], "caution": "The crystal's structure or ground state is in some doubt; see the notes after the results.", "values": {"plasma_frequency_eV": 1.54, "rms_fermi_velocity_1e5_m_per_s": 1.59, "resistivity_times_mean_free_path_1e-16_ohm_m2": 38.4}, "structure": {"cell": {"a": 8.34}, "sites": [["Ba", "8c", 0.25, 0.25, 0.25], ["Yb", "4a", 0, 0, 0], ["Re", "4b", 0.5, 0.5, 0.5], ["O", "24e", 0.2663, 0, 0]], "relaxed_in": "r²SCAN", "starting_structure": "a calculated one from the Materials Project"}, "ground_state": {"method": "r²SCAN", "program": "dft", "energy_above_hull_meV_per_atom": 0, "magnetic_order": "antiferromagnetic", "kind_of_order_is_decided_in_this_method": false}, "notes_on_the_results": {"notes": ["On their own k-mesh, these sums have 0.52 states per eV and atom at the Fermi level.", "The remaining notes are on the crystal's structure and ground state.", "The magnetic order is undecided, since the lowest states are too close to rank with confidence.", "In its magnetic order, a distortion strains the crystal by up to 0.5% and shifts atoms by up to 0.02 Å, which is averaged out in the structure that is given.", "With an open 4f shell on Yb, the crystal may really have a gap: in our tests r²SCAN left none in NaYbS₂, to which HSE06 gave 2.2 eV.", "The ground state leaves out spin–orbit coupling, which is strong on Re, and can change or remove the moments, and with them the order and any gap.", "A further run with spin–orbit coupling ended with markedly other moments than the ground state's, which may or may not be the coupling's doing."]}, "run_times": {"this_property": ["r²SCAN single point with band energies, 8 runs (20 atoms, 294 k-points, spin-polarised): from 1.9 min to 4.3 min (both of those: bands at 84 k-points) on 16 vCPUs (AMD EPYC), summing to 25 min.", "BoltzTraP2, band interpolation and Boltzmann transport, 3 runs (20 atoms): from 5 s (12 bands, 39 irreducible k-points) to 6 s (13 bands, 189 irreducible k-points) on 4 vCPUs (AMD EPYC), summing to 16 s.", "Together these used 6.6 vCPU-hours."]}}